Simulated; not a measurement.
{"formula": "Ni14GaSi", "space_group": "P4/mmm", "property": "magnetic ground state among collinear orders", "method": {"name": "r²SCAN", "program": "dft", "known_error": "On metals of V to Ni other than oxides and halides in our tests, it told rightly whether a magnet has a net moment or is an antiferromagnet in 82 of 96, made strong magnets' net moments 14% too large on average, and gave moments to 13 of 22 that have no magnetic order. Its competing phases and elements may have used any of our builds. Put on one zero, their energies agreed within 0.13 meV per atom in nine of ten, but about one magnetic run in fifty ended in another state."}, "notes": ["The moments are spins alone, and a site's is that within a sphere whose radius is about 0.4 of its atom's shortest bond.", "A label such as Ni1 counts that element's sites, in the structure's order.", "Moments that are too large can reverse the polarisation's sign, as they do in iron.", "In our tests r²SCAN made most magnetic metals' net moments too large, a few by over half. A weak moment can be several times too large, and even a large one may not be real."], "caution": "Some of these results are doubtful; see the notes after them.", "structure": {"cell": {"a": 4.954, "c": 6.949}, "sites": [["Ni", "1a", 0, 0, 0], ["Ni", "1c", 0.5, 0.5, 0], ["Ni", "2e", 0, 0.5, 0.5], ["Ni", "2f", 0, 0.5, 0], ["Ni", "8r", 0.2528, 0.2528, 0.2483], ["Ga", "1b", 0, 0, 0.5], ["Si", "1d", 0.5, 0.5, 0.5]], "relaxed_in": "r²SCAN", "starting_structure": "a calculated one from the Alexandria database"}, "values": {"magnetic_order": "ferromagnetic", "kind_of_order_is_decided_in_this_method": true, "net_moment_μB_per_formula_unit": 8.04, "magnetisation_T": 0.55, "site_moments_μB": {"Ni1": 0.85, "Ni2": 0.91, "Ni3": 0.4, "Ni4": 0.77, "Ni5": 0.59}, "spin_polarisation_at_fermi_level_percent": -75, "list_of_orders": [{"order": "parallel spins", "energy_meV_per_magnetic_atom": 0}, {"order": "no moments", "energy_meV_per_magnetic_atom": 55}]}, "ground_state": {"method": "r²SCAN", "program": "dft", "energy_above_hull_meV_per_atom": 31}, "notes_on_the_results": {"notes": ["By their coarse meshes of k-points, the list's energies can be several meV off.", "The polarisation is averaged over about 0.1 eV, and is negative since it favours the minority spin.", "This is the lowest state found from 13 collinear starts. The list's distances and energies, per magnetic atom, are from rougher runs with fewer k-points, on the structure relaxed from parallel spins. With the two compared states relaxed and with the full k-points, the best other state lies 55 meV per magnetic atom higher. The atoms that count as magnetic here are 6/7 of the Ni."]}}